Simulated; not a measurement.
{"formula": "Li2Cu2ZrSe4", "space_group": "C2/m", "property": "relaxed structure and formation energy", "method": {"name": "r²SCAN", "program": "dft", "known_error": "On compounds other than oxides and halides in our tests, it missed measured formation enthalpies by 0.06 eV per atom and volumes by 1.6% on average. Its competing phases and elements may have used any of our builds. Put on one zero, their energies agreed within 0.13 meV per atom in nine of ten, but about one magnetic run in fifty ended in another state."}, "notes": ["A learned potential took the relaxation's first steps, and DFT finished it. No distortion of lower symmetry was looked for, except any that an order of spins or orbitals brings, so the crystal may be unstable against one.", "The hull is built from a list of measured and predicted phases of these elements, in the same method. Most of those were relaxed by a learned potential and then loosely by DFT, which in a few left the potential's cell as it was.", "In our tests the cohesive energies of 22 transition metals missed by 0.4 eV per atom on average, and a compound carries its elements' errors in proportion.", "A label such as Se1 counts that element's sites, in the structure's order.", "The formation energy is relative to bcc Li, fcc Cu, ω-Zr (lower in r²SCAN than its usual form) and trigonal Se.", "Our list of phases has no other structure of this formula, so none was compared.", "r²SCAN puts Cu's and Ag's filled d levels too high, so such a compound's gap is typically 0.6 to 1.1 eV too narrow, and can close."], "caution": "Some of these results are doubtful; see the notes after them.", "values": {"formation_energy_eV_per_atom": -1.057, "energy_above_hull_meV_per_atom": 23, "cohesive_energy_eV_per_atom": 4.03, "band_gap_eV": 0.09, "gap_is_direct": true, "least_direct_gap_eV": 0.09, "density_g_per_cm3": 5.2, "volume_Å3_per_atom": 19.45, "magnetic_order": "none", "dimensions_of_bonding": 3, "is_polar": false, "nearest_neighbours_Å": {"Cu–Se": 2.39, "Li–Se": 2.65, "Zr–Se": 2.7}, "neighbours": {"Li": "5 Se (2 at 2.65, 2 at 2.78 and 1 at 2.87 Å) [LiSe₅ square pyramid]", "Cu": "4 Se (1 at 2.39, 2 at 2.47 and 1 at 2.53 Å), 2 Cu at 2.66 Å, 1 Li at 3.19 Å and 2 Zr at 3.26 Å [CuSe₄ tetrahedron, angles 102 to 116°]", "Zr": "6 Se (4 at 2.70 and 2 at 2.75 Å) and 4 Cu at 3.26 Å [ZrSe₆ octahedron, angles 87 to 93°]", "Se1": "3 Cu (2 at 2.47 and 1 at 2.53 Å), 3 Li (2 at 2.65 and 1 at 2.87 Å) and 1 Zr at 2.75 Å", "Se2": "1 Cu at 2.39 Å, 2 Zr at 2.70 Å and 2 Li at 2.78 Å"}, "shortest_distances_of_other_pairs_Å": {"Li–Zr": 3.4, "Li–Li": 3.58, "Zr–Zr": 3.82}, "lowest_mixture_of_other_formulas": [{"formula": "Li2ZrSe3", "space_group": "C2/m", "share_of_atoms": 0.667, "formation_energy_eV_per_atom": -1.541, "structure_is_by_analogy": true}, {"formula": "Cu3Se2", "space_group": "P-42_1m", "share_of_atoms": 0.278, "formation_energy_eV_per_atom": -0.191, "structure_is_from": "the Materials Project"}, {"formula": "Cu", "share_of_atoms": 0.056}], "energy_above_that_mixture_meV_per_atom": 23}, "structure": {"cell": {"a": 14.251, "b": 3.823, "c": 7.379, "beta": 119.45}, "sites": [["Li", "4i", 0.1514, 0, 0.5278], ["Cu", "4i", 0.3183, 0, 0.0145], ["Zr", "2a", 0, 0, 0], ["Se", "4i", 0.2213, 0, 0.2236], ["Se", "4i", 0.4938, 0, 0.7351]], "relaxed_in": "r²SCAN", "before_relaxation": {"source": "a calculated one, made by putting other elements into a structure from the Materials Project or the Crystallography Open Database and relaxing it with the learned potential PET-OMat", "space_group": "C2/m", "cell": {"a": 14.239, "b": 3.837, "c": 7.353, "beta": 119.34}, "sites": [["Li", "4i", 0.1498, 0, 0.5251], ["Cu", "4i", 0.3196, 0, 0.0129], ["Zr", "2a", 0, 0, 0], ["Se", "4i", 0.222, 0, 0.227], ["Se", "4i", 0.4924, 0, 0.7315]]}}, "notes_on_the_results": {"notes": ["With a gap as narrow as this crystal's, r²SCAN can put the wrong valley lowest, as it does in Ge.", "Through its 5 Se, Li shares a face with 1 Zr, edges with 4 Li and 1 Cu, and corners with 9 Cu and 4 Zr. Through its 4 Se, Cu shares edges with 1 Li, 2 Cu and 2 Zr, and corners with 9 Li, 2 Cu (Cu–Se–Cu 102°) and 1 Zr. Through its 6 Se, Zr shares faces with 2 Li, edges with 4 Cu and 2 Zr, and corners with 8 Li and 2 Cu.", "No lower state came from starting with parallel spins.", "The band gap is direct, at Γ."]}, "run_times": {"relaxation_and_ground_state": ["The learned potential PET-MAD, first guess at the structure, which DFT may not use (9 atoms): 12 s on 4 vCPUs (AMD EPYC).", "r²SCAN single point, 5 runs (9 atoms): from 6 s (200 k-points, light settings) to 26 s (512 k-points) on 4 vCPUs, summing to 71 s.", "r²SCAN relaxation (9 atoms, 225 k-points, 6 steps): 34 s on 4 vCPUs (Intel Xeon 6975P-C).", "r²SCAN single point with band energies, 2 runs (9 atoms, 288 k-points): 38 s (bands at 5 k-points) and 48 s (bands at 386 k-points) on 4 vCPUs (Intel Xeon).", "Together these used 14 vCPU-minutes."]}}